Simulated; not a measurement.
{"material": "amorphous Al₃₉Sn₃₆In₂₅ oxide", "family": "amorphous oxide semiconductors", "design": {"base": "In", "second": "Al", "second_percent": 39, "third": "Sn", "third_percent": 36, "fourth": null, "fourth_percent": 0}, "nominal_atomic_percent": {"Al": 14.55, "In": 9.33, "O": 62.69, "Sn": 13.43}, "method": "One cell of this glass, which learned potentials quenched from the melt and DFT then relaxed. One cell's values scatter about the glass's. Springs kept the hot anions from pairing. So fast a quench leaves more disorder than a real glass has, and the composition may really crystallise or unmix. VASP then calculated the cells in r²SCAN+rVV10 at one k-point, without spin. A cell counts as relaxed if no force is over 0.15 eV/Å. A learned potential proposes how the ions follow a strain or a field, and directions in which it slides are pinned. That can leave one cell's modulus a fifth too high. The moduli are Voigt's averages, an upper bound. Neighbours are counted within 1.32 times the cation's usual distance to its three nearest anions, and their means are over the cations. The mean bond length averages each kind of bond's median. The formation energy is from the elements' crystals and molecules, whose runs had their own cutoff and k-meshes, with no correction. The electrons' responses are plain r²SCAN's. The spectrum is of independent electrons on a finer mesh, with the empty bands raised by HSE06's shift. Tauc's line is fitted where α is 30,000 to 200,000 per cm, and no gap is given where it ends well below the cells' lowest transitions. The index is at 633 nm, from ε∞ in a finite field, with that spectrum's dispersion.", "check_against_measurements": {"summary": "Against measurements on dense films and bulk glasses of oxides and oxynitrides, this method's mean error, and its root-mean-square error in a change, were: density 1% low and 5% (45 cases); Young's modulus 18% low and 21% (29 cases); index 1% high and 3% (34 cases); dielectric constant κ 3% low and 37% (76 cases); Tauc gap 13% low and 23% (31 cases, and 1 with no value). Over amorphous materials of all sorts, they were 1% high and 2% for 50 bond lengths, and 1% high and 13% for 53 coordination numbers. No formation energy or thermal conductivity was compared.", "properties": {"density": {"bar": "met", "least_change_taken_as_resolved": "12%"}, "Young's modulus": {"bar": "missed, with an error in a change of 21% (23% among films), against a bar of 11% and 64% for predicting no change", "least_change_taken_as_resolved": "26%"}, "refractive index": {"bar": "missed, with an error in a change of 4.1% among films, against a bar of 3.5% and 19% for predicting no change", "least_change_taken_as_resolved": "7%"}, "dielectric constant κ": {"bar": "missed, with an error in a change of 37% (45% among films), against a bar of 15% and 90% for predicting no change", "least_change_taken_as_resolved": "57%"}, "mean bond length": {"bar": "missed, with an error in a change of 2.7% among films, against a bar of 2% and 22% for predicting no change", "least_change_taken_as_resolved": "4%"}, "mean coordination number": {"bar": "missed, with an error in a change of 13% (15% among films), against a bar of 10% and 69% for predicting no change", "least_change_taken_as_resolved": "17%"}}}, "atoms_in_the_cell": {"Al": 15, "In": 9, "O": 64, "Sn": 14}, "density_g_per_cm3": 5.415, "youngs_modulus_gpa": 106.701, "mean_coordination": 5.211, "mean_bond_length_angstrom": 1.997, "formation_energy_ev_per_atom": -2.281, "static_dielectric_constant": 12.034, "refractive_index": 1.921, "bulk_modulus_gpa": 95.892, "shear_modulus_gpa": 40.585, "electronic_dielectric_constant": 3.559, "hse06_gap_between_levels_at_gamma_ev": 2.943, "failures": [], "structure_from_the_learned_potential": {"cubic_cell_side_angstrom": 10.823, "positions_angstrom": {"Al": [[5.434, 8.58, 0.023], [8.072, 8.466, 0.024], [2.198, 2.088, 0.047], [2.801, 0.693, 8.735], [8.635, 0.704, 10.271], [5.676, 0.771, 1.575], [10.652, 7.298, 1.024], [10.552, 8.816, 9.046], [0.115, 1.935, 2.683], [8.702, 7.565, 4.988], [4.121, 1.491, 4.254], [3.835, 6.153, 0.14], [0.29, 8.787, 3.636], [4.073, 9.674, 2.371], [3.576, 10.216, 6.534]], "In": [[3.527, 7.066, 8.286], [5.473, 7.406, 4.64], [8.736, 10.185, 2.627], [10.599, 5.362, 3.947], [8.016, 2.702, 1.677], [6.339, 4.579, 7.865], [5.839, 1.115, 9.254], [2.648, 7.164, 3.251], [1.861, 4.182, 8.479]], "O": [[3.752, 6.503, 4.953], [8.011, 6.762, 6.516], [1.575, 8.502, 4.761], [7.913, 3.739, 6.62], [2.569, 6.199, 1.342], [6.623, 9.025, 9.637], [2.437, 9.202, 2.056], [3.019, 8.595, 7.028], [5.18, 4.393, 6.067], [1.3, 1.376, 1.508], [5.091, 9.959, 0.964], [1.008, 7.626, 8.567], [9.975, 10.593, 9.276], [1.848, 5.175, 3.829], [9.537, 8.978, 4.316], [7.17, 8.436, 4.518], [8.194, 4.662, 0.966], [3.044, 3.377, 1.054], [10.386, 6.713, 5.776], [7.023, 1.154, 0.374], [10.649, 4.573, 8.396], [8.224, 5.213, 8.85], [2.733, 2.38, 9.134], [0.335, 8.657, 0.007], [6.803, 10.781, 3.012], [5.731, 3.257, 9.328], [10.253, 1.641, 6.939], [4.927, 9.622, 5.505], [7.938, 3.256, 3.878], [5.913, 2.721, 2.146], [6.638, 7.625, 0.885], [0.452, 7.266, 2.686], [5.281, 5.339, 0.681], [3.259, 5.337, 9.517], [3.934, 3.262, 4.079], [2.142, 0.257, 10.28], [1.884, 0.12, 7.377], [8.914, 7.974, 9.298], [10.266, 4.114, 5.57], [7.796, 0.922, 8.655], [9.198, 2.415, 10.639], [4.521, 8.105, 2.941], [8.372, 0.62, 5.516], [5.676, 6.673, 7.976], [0.19, 1.731, 4.431], [0.024, 3.732, 2.468], [9.32, 1.376, 2.452], [6.132, 5.557, 3.466], [10.364, 9.179, 7.181], [0.031, 10.097, 2.524], [4.516, 1.492, 0.158], [4.044, 7.751, 10.279], [4.26, 0.55, 2.806], [2.19, 3.216, 6.514], [8.631, 10.044, 0.549], [4.356, 0.17, 8.077], [8.727, 6.265, 3.712], [7.474, 9.576, 6.944], [10.794, 5.693, 0.367], [5.724, 1.587, 5.027], [0.899, 3.445, 10.526], [2.964, 0.648, 5.252], [2.269, 5.813, 6.965], [8.956, 7.515, 1.29]], "Sn": [[6.003, 3.642, 4.305], [3.122, 4.666, 5.415], [9.119, 10.788, 7.399], [4.981, 3.434, 0.416], [1.285, 1.506, 6.071], [9.327, 5.224, 7.034], [6.644, 10.479, 5.051], [9.628, 4.304, 10.158], [9.082, 2.504, 5.383], [1.2, 10.209, 0.935], [1.439, 4.565, 1.321], [7.272, 7.918, 8.044], [7.476, 6.189, 2.049], [1.108, 7.843, 6.608]]}}, "structure_relaxed_by_dft": {"cubic_cell_side_angstrom": 10.814, "positions_angstrom": {"Al": [[5.424, 8.582, 0.015], [8.061, 8.469, 0.024], [2.236, 2.082, 0.056], [2.796, 0.686, 8.722], [8.626, 0.71, 10.261], [5.667, 0.778, 1.588], [10.636, 7.291, 1.022], [10.536, 8.807, 9.042], [0.12, 1.922, 2.681], [8.699, 7.562, 4.983], [4.108, 1.489, 4.258], [3.839, 6.15, 0.135], [0.296, 8.785, 3.634], [4.065, 9.665, 2.363], [3.572, 10.198, 6.527]], "In": [[3.548, 7.037, 8.253], [5.466, 7.404, 4.653], [8.725, 10.171, 2.628], [10.587, 5.361, 3.93], [8.015, 2.708, 1.686], [6.334, 4.567, 7.854], [5.822, 1.11, 9.26], [2.647, 7.152, 3.241], [1.86, 4.17, 8.482]], "O": [[3.745, 6.496, 4.951], [8.011, 6.764, 6.508], [1.58, 8.494, 4.758], [7.91, 3.728, 6.615], [2.563, 6.198, 1.324], [6.615, 9.026, 9.623], [2.434, 9.19, 2.036], [3.013, 8.586, 7.033], [5.169, 4.374, 6.066], [1.31, 1.373, 1.507], [5.084, 9.96, 0.959], [0.988, 7.607, 8.568], [9.968, 10.586, 9.275], [1.845, 5.163, 3.813], [9.537, 8.977, 4.325], [7.169, 8.432, 4.497], [8.189, 4.667, 0.971], [3.057, 3.383, 1.071], [10.378, 6.707, 5.766], [7.01, 1.171, 0.378], [10.637, 4.562, 8.386], [8.211, 5.209, 8.846], [2.757, 2.374, 9.124], [0.321, 8.648, 0.007], [6.794, 10.785, 3.003], [5.745, 3.254, 9.333], [10.244, 1.645, 6.939], [4.926, 9.601, 5.506], [7.928, 3.254, 3.876], [5.907, 2.724, 2.157], [6.626, 7.63, 0.881], [0.449, 7.263, 2.683], [5.288, 5.347, 0.695], [3.291, 5.314, 9.5], [3.916, 3.254, 4.075], [2.15, 0.254, 10.271], [1.871, 0.109, 7.373], [8.901, 7.963, 9.294], [10.257, 4.113, 5.554], [7.78, 0.913, 8.645], [9.193, 2.419, 10.626], [4.523, 8.102, 2.944], [8.363, 0.624, 5.503], [5.676, 6.669, 7.94], [0.199, 1.721, 4.428], [0.019, 3.716, 2.465], [9.31, 1.371, 2.461], [6.125, 5.55, 3.471], [10.351, 9.175, 7.178], [0.028, 10.087, 2.512], [4.495, 1.497, 0.171], [4.043, 7.744, 10.252], [4.253, 0.542, 2.814], [2.179, 3.213, 6.51], [8.613, 10.049, 0.547], [4.352, 0.163, 8.063], [8.713, 6.261, 3.709], [7.469, 9.568, 6.929], [10.777, 5.683, 0.376], [5.715, 1.581, 5.025], [0.92, 3.437, 10.514], [2.96, 0.639, 5.255], [2.258, 5.804, 6.959], [8.943, 7.52, 1.294]], "Sn": [[5.99, 3.634, 4.297], [3.114, 4.66, 5.408], [9.112, 10.785, 7.393], [4.988, 3.44, 0.423], [1.282, 1.502, 6.072], [9.323, 5.218, 7.023], [6.638, 10.467, 5.038], [9.613, 4.308, 10.15], [9.076, 2.504, 5.372], [1.191, 10.202, 0.923], [1.442, 4.554, 1.326], [7.265, 7.917, 8.031], [7.458, 6.193, 2.049], [1.105, 7.831, 6.608]]}}, "run_times": ["melt and quench on the learned potential PET-MAD-S 1.6 (with VASP's single points, to correct its pressure), 6 runs (99 to 102 atoms): 2,372 to 5,598 s each on 16 vCPUs (AMD EPYC, Intel Xeon).", "r²SCAN+rVV10 relaxation in VASP, 6 runs (99 to 102 atoms): 382 to 778 s each on 16 vCPUs (AMD EPYC).", "r²SCAN response to a field in VASP, 4 runs (99 to 102 atoms): 1,986 to 3,472 s each on 16 vCPUs (AMD EPYC, Intel Xeon).", "r²SCAN+rVV10 force constants in VASP, 4 runs (99 to 102 atoms): 699 to 1,186 s each on 16 vCPUs (AMD EPYC).", "r²SCAN+rVV10 elastic constants in VASP, 6 runs (99 to 102 atoms): 990 to 1,863 s each on 16 vCPUs (AMD EPYC, Intel Xeon).", "HSE06 levels in VASP, 4 runs (99 to 102 atoms): 213 to 315 s each on 16 vCPUs (AMD EPYC, Intel Xeon).", "r²SCAN optical spectrum in VASP, 4 runs (99 to 102 atoms): 1,104 to 2,077 s each on 16 vCPUs (AMD EPYC, Intel Xeon)."]}